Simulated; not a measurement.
{"formula": "La2NiSi3", "space_group": "Fmmm", "property": "plasma frequency and Fermi velocity", "method": {"name": "r²SCAN", "program": "The DFT code and BoltzTraP2 26.3.1", "known_error": "In our tests on 28 metals, its plasma frequencies missed the measured ones by 13% in the median and were mostly too high, most of all in the magnets Fe and FeSn, at 1.7 and 2.6 times the measured."}, "notes": ["BoltzTraP2 interpolated the bands from 381 irreducible k-points. The sums over the Fermi surface are at 300 K, without spin–orbit coupling. The plasma frequency is Drude's, unscreened. All electrons are taken to have one mean free path λ, which isn't calculated. Correlations that make electrons heavier are left out."], "values": {"plasma_frequency_eV": 2.66, "rms_fermi_velocity_1e5_m_per_s": 2.83, "resistivity_times_mean_free_path_1e-16_ohm_m2": 21.7, "lowest_plasma_frequency_eV": 2.58, "highest_plasma_frequency_eV": 2.7, "resistivity_times_mean_free_path_along_best_axis_1e-16_ohm_m2": 19.8, "resistivity_times_mean_free_path_along_worst_axis_1e-16_ohm_m2": 24.8}, "structure": {"cell": {"a": 8.128, "b": 8.872, "c": 14.06}, "sites": [["La", "8f", 0.25, 0.25, 0.25], ["La", "8h", 0, 0.2464, 0], ["Ni", "8i", 0, 0, 0.3333], ["Si", "8i", 0, 0, 0.1712], ["Si", "16n", 0.2423, 0, 0.4144]], "relaxed_in": "r²SCAN", "starting_structure": "a calculated one from the Alexandria database"}, "ground_state": {"method": "r²SCAN", "program": "dft", "energy_above_hull_meV_per_atom": 6, "magnetic_order": "none"}, "notes_on_the_results": {"notes": ["The plasma frequency is 2.70 eV along a, 2.70 along c and 2.58 along b, with a root mean square of 2.66. On their own k-mesh, these sums have 0.72 states per eV and atom at the Fermi level.", "The resistivity times λ is 19.8 × 10⁻¹⁶ Ω m² along a, 21.1 along c and 24.8 along b, with a harmonic mean of 21.7.", "The remaining notes are on the crystal's structure and ground state.", "The crystal lies 6 meV per atom above another structure of this formula, one built by analogy with a form of La₂RhSi₃, in space group P6/mmm."]}, "run_times": {"this_property": ["r²SCAN single point with band energies, 5 runs (12 atoms, 192 k-points): from 18 s (bands at 62 k-points) to 32 s (bands at 381 k-points) on 16 vCPUs (AMD EPYC), summing to 2.0 min.", "BoltzTraP2, band interpolation and Boltzmann transport, 3 runs (12 atoms, 5 bands): from 2 s (62 irreducible k-points) to 4 s (381 irreducible k-points) on 4 vCPUs (AMD EPYC), summing to 9 s.", "Together these used 33 vCPU-minutes."]}}